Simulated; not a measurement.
{"formula": "C2HN3PbS", "space_group": "Pbca", "property": "Bader charges", "method": {"name": "r²SCAN+rVV10, with Bader's analysis of the density", "program": "our DFT code", "known_error": "In our tests on over 100 crystals, our DFT code's and VASP's mean charges of an element differed by 0.01 e in the median, and by about 0.3 e at most, in perchlorates, where our DFT code's match a calculation with all the electrons."}, "notes": ["Sites are numbered by element in the order of the structure's list, and are given only where an element's atoms differ by 0.05 e or more.", "A Bader charge is not an oxidation state: in a salt it's usually smaller, and in an alloy it also counts how the atoms share the space.", "Our own script averages the atoms' charges, and gives any maximum of the density on a bond between two like atoms of a non-metal or metalloid to those atoms.", "The values leave out spin–orbit coupling.", "The remaining notes are on the crystal's structure and ground state.", "The gap in r²SCAN+rVV10 is typically 20 to 30% too narrow, by our tests.", "With spin–orbit coupling a gap in r²SCAN+rVV10 is usually too narrow, so it needn't be nearer the real one than the gap without."], "caution": "The crystal's structure or ground state is in some doubt; see the notes after the results.", "structure": {"cell": {"a": 8.385, "b": 12.988, "c": 8.881}, "sites": [["Pb", "8c", 0.117, 0.1799, 0.0228], ["C", "8c", 0.134, 0.6359, 0.7412], ["C", "8c", 0.1768, 0.0166, 0.3136], ["N", "8c", 0.0885, 0.5749, 0.6278], ["N", "8c", 0.1162, 0.0239, 0.176], ["N", "8c", 0.1903, 0.5812, 0.86], ["H", "8c", 0.2129, 0.0823, 0.3798], ["S", "8c", 0.1205, 0.7307, 0.2361]], "relaxed_in": "r²SCAN+rVV10", "starting_structure": "a measured one from the Crystallography Open Database"}, "values": {"mean_charges_e": {"Pb": 1.27, "C": 0.96, "N": -0.99, "H": 0.12, "S": -0.36}, "charges_of_unlike_sites_e": {"C1": 0.84, "C2": 1.08, "N1": -0.81, "N2": -0.85, "N3": -1.3}, "mean_basin_volumes_Å3": {"Pb": 24.9, "C": 8.3, "N": 14.1, "H": 5.8, "S": 27.1}}, "ground_state": {"method": "r²SCAN+rVV10", "program": "our DFT code", "energy_above_hull_meV_per_atom": 239, "magnetic_order": "none"}, "notes_on_the_results": {"notes": ["The basins leave out 3% of the cell, where the density is under 0.001 electrons per bohr³.", "The remaining notes are on the crystal's structure and ground state.", "The ground state's band edges weren't searched for again with spin–orbit coupling, so its gap with that may be too wide."]}, "run_times": {"this_property": ["Our DFT code, r²SCAN+rVV10 single point with Bader charges (64 atoms, 36 k-points): 51 s on 16 vCPUs (AMD EPYC)."]}}